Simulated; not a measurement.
{"formula": "NbV6Ru5", "space_group": "Cmmm", "property": "magnetic ground state among collinear orders", "method": {"name": "r²SCAN", "program": "dft", "known_error": "On metals of V to Ni other than oxides and halides in our tests, it told rightly whether a magnet has a net moment or is an antiferromagnet in 82 of 96, made strong magnets' net moments 14% too large on average, and gave moments to 13 of 22 that have no magnetic order. Its competing phases and elements may have used any of our builds. Put on one zero, their energies agreed within 0.13 meV per atom in nine of ten, but about one magnetic run in fifty ended in another state."}, "notes": ["The moments are spins alone, and a site's is that within a sphere whose radius is about 0.4 of its atom's shortest bond.", "A label such as V1 counts that element's sites, in the structure's order.", "The polarisation is averaged over about 0.1 eV.", "Moments that are too large can reverse the polarisation's sign, as they do in iron.", "In our tests r²SCAN made most magnetic metals' net moments too large, a few by over half. A weak moment can be several times too large, and even a large one may not be real."], "caution": "Some of these results are doubtful; see the notes after them.", "structure": {"cell": {"a": 4.254, "b": 12.801, "c": 6.021}, "sites": [["Nb", "2a", 0, 0, 0], ["V", "4l", 0, 0.5, 0.2513], ["V", "8n", 0, 0.1661, 0.2493], ["Ru", "2d", 0, 0, 0.5], ["Ru", "4i", 0, 0.3306, 0], ["Ru", "4j", 0, 0.3323, 0.5]], "relaxed_in": "r²SCAN", "starting_structure": "a calculated one from the Alexandria database"}, "values": {"magnetic_order": "ferromagnetic", "kind_of_order_is_decided_in_this_method": true, "net_moment_μB_per_formula_unit": 1.96, "magnetisation_T": 0.14, "site_moments_μB": {"Nb": -0.18, "V1": 0.4, "V2": 0.47, "Ru1": -0.16, "Ru2": -0.16, "Ru3": -0.12}, "spin_polarisation_at_fermi_level_percent": 61, "list_of_orders": [{"order": "parallel spins", "energy_meV_per_magnetic_atom": 0}, {"order": "no moments", "energy_meV_per_magnetic_atom": 4.9}]}, "ground_state": {"method": "r²SCAN", "program": "dft", "energy_above_hull_meV_per_atom": 52}, "notes_on_the_results": {"notes": ["By their coarse meshes of k-points, the list's energies can be several meV off.", "DFT often gives a metal weak moments that the real one lacks, so this one's may not be real.", "This is the lowest state found from 37 collinear starts. The list's distances and energies, per V, are from rougher runs with fewer k-points, on the structure relaxed from parallel spins. With the two compared states relaxed and with the full k-points, the best other state lies 4.5 meV per V higher."]}}